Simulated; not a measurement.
{"formula": "CrCo6Al5", "space_group": "Cmmm", "property": "magnetic ground state among collinear orders", "method": {"name": "r²SCAN", "program": "dft", "known_error": "On metals of V to Ni other than oxides and halides in our tests, it told rightly whether a magnet has a net moment or is an antiferromagnet in 82 of 96, made strong magnets' net moments 14% too large on average, and gave moments to 13 of 22 that have no magnetic order. Its competing phases and elements may have used any of our builds. Put on one zero, their energies agreed within 0.13 meV per atom in nine of ten, but about one magnetic run in fifty ended in another state."}, "notes": ["The moments are spins alone, and a site's is that within a sphere whose radius is about 0.4 of its atom's shortest bond.", "A label such as Co1 counts that element's sites, in the structure's order.", "r²SCAN puts the magnetic metals Cr, Fe and Co too low in energy beside many of their compounds, so one that has been made can seem unstable, most of all where that element is among its competing phases.", "Plain r²SCAN's moments in the antiferromagnetic metals that we tested were about right where the measured ones are large, but 1 to 2 μB too high where those are about 2 μB or less. Plain r²SCAN also gives moments, small or large, to many metals that have no magnetic order."], "caution": "Some of these results are doubtful; see the notes after them.", "structure": {"cell": {"a": 4.045, "b": 12.133, "c": 5.581}, "sites": [["Cr", "2a", 0, 0, 0], ["Co", "4l", 0, 0.5, 0.2494], ["Co", "8n", 0, 0.1666, 0.2502], ["Al", "2d", 0, 0, 0.5], ["Al", "4i", 0, 0.3347, 0], ["Al", "4j", 0, 0.3336, 0.5]], "relaxed_in": "r²SCAN", "starting_structure": "a calculated one from the Alexandria database"}, "values": {"magnetic_order": "antiferromagnetic", "kind_of_order_is_decided_in_this_method": true, "net_moment_μB_per_formula_unit": 0.0, "site_moments_μB": {"Cr": [2.02, -2.02], "Co1": [0.7, -0.7], "Co2": [0.57, -0.57], "Al2": [0.05, -0.05]}, "list_of_orders": [{"order": "the ground state's order (spins opposed in none of the Co1–Cr pairs at 2.45 Å, half of the Co1–Co1 pairs at 2.81 Å and none of the Co1–Cr pairs at 6.19 Å)", "energy_meV_per_magnetic_atom": -5.7}, {"order": "parallel spins", "energy_meV_per_magnetic_atom": 0}, {"order": "parallel spins on Cr and Co1 with the smaller Co1 and Co2 opposed", "energy_meV_per_magnetic_atom": 3.6}, {"order": "spins opposed in all of the Co1–Cr pairs at 2.45 Å, none of the Co1–Co1 pairs at 2.81 Å and half of the Co1–Cr pairs at 6.19 Å (0.5 μB on Co)", "energy_meV_per_magnetic_atom": 24}]}, "ground_state": {"method": "r²SCAN", "program": "dft", "energy_above_hull_meV_per_atom": 47}, "notes_on_the_results": {"notes": ["By their coarse meshes of k-points, the list's energies can be several meV off.", "Spins are parallel out to 2.46 Å, and opposed in half of the Co1–Co1 pairs at 2.79 Å and in half of the Co2–Co2 pairs at 2.79 Å. The spins form (001) layers 1.4 to 2.8 Å apart, three up and three down.", "This is the lowest state found from 43 collinear starts. The list's distances and energies, per Cr or Co atom, are from rougher runs with fewer k-points, on the structure relaxed from parallel spins. With the two compared states relaxed and with the full k-points, this state lies 7.4 meV per Cr or Co atom below parallel spins. The list leaves out further states, from +4.6 up."]}}